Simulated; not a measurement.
{"formula": "KPuCl6", "space_group": "C2/m", "property": "Bader charges", "method": {"name": "r²SCAN+rVV10, with Bader's analysis of the density", "program": "our DFT code", "known_error": "In our tests on over 100 crystals, our DFT code's and VASP's mean charges of an element differed by 0.01 e in the median, and by about 0.3 e at most, in perchlorates, where our DFT code's match a calculation with all the electrons."}, "notes": ["A Bader charge is not an oxidation state: in a salt it's usually smaller, and in an alloy it also counts how the atoms share the space.", "Our own script averages the atoms' charges, and gives any maximum of the density on a bond between two like atoms of a non-metal or metalloid to those atoms.", "The values leave out spin–orbit coupling.", "The remaining notes are on the crystal's structure and ground state.", "A partly filled 5f shell has several states in r²SCAN, and a calculation can end in one that is up to 0.1 eV per atom above the lowest, with another gap and another ranking of the magnetic orders.", "r²SCAN puts the filled 5f levels of plutonium too high and the empty ones too low, so the real gap may be much wider than r²SCAN's, as it was by 1.5 to 2 eV in our tests of three dioxides.", "r²SCAN+rVV10 can choose the wrong magnetic order, or give one to a crystal that really has none."], "caution": "The crystal's structure or ground state is in some doubt; see the notes after the results.", "values": {"mean_charges_e": {"K": 0.9, "Pu": 2.28, "Cl": -0.53}, "mean_basin_volumes_Å3": {"K": 23.2, "Pu": 16.5, "Cl": 32.7}}, "structure": {"cell": {"a": 7.865, "b": 9.978, "c": 6.195, "beta": 104.13}, "sites": [["K", "2a", 0, 0, 0], ["Pu", "2d", 0, 0.5, 0.5], ["Cl", "4i", 0.214, 0, 0.6104], ["Cl", "8j", 0.1216, 0.3245, 0.7852]], "relaxed_in": "r²SCAN+rVV10", "starting_structure": "a calculated one from the Alexandria database"}, "ground_state": {"method": "r²SCAN+rVV10", "program": "our DFT code", "energy_above_hull_meV_per_atom": null, "magnetic_order": "antiferromagnetic"}, "notes_on_the_results": {"notes": ["The remaining notes are on the crystal's structure and ground state.", "The crystal's relaxation moved far from the starting structure.", "The crystal's strongest bonds, judged by their lengths, formed layers before its relaxation, and now form a three-dimensional network.", "The ground state's moments on plutonium are the spins alone, without the orbital moments that spin–orbit coupling brings. The real moments on plutonium, and their order, may be quite different, or they may vanish.", "The gap can differ in other magnetic orders that lie close in energy.", "The f electrons can settle in several states here, and a plain start needn't reach the lowest. So after a first relaxation and search of the magnetic orders, our DFT code searched for it, on coarse settings and with no symmetry imposed. The r²SCAN+rVV10 structure and order were then found again, starting from that search's orbitals. A lower state may still exist, as in a larger cell. The crystal isn't compared with competing phases, since their orbitals weren't searched in that way. The ground state wasn't run with spin–orbit coupling."]}, "run_times": {"this_property": ["Our DFT code, r²SCAN+rVV10 single point with Bader charges (16 atoms, 80 k-points, spin-polarised): 5.0 min on 4 vCPUs (Intel Xeon)."]}}